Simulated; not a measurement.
{"formula": "MoN", "space_group": "P6_3mc", "property": "the elastic constants, and the bulk, shear and Young's moduli", "method": {"name": "small strains, starting from the crystal as relaxed in optB86b-vdW", "program": "VASP 6.6.1", "run_in": "optB86b-vdW", "as_run": ["VASP strained the relaxed crystal, in optB86b-vdW."], "in_general": "The cell is strained slightly along each independent direction, its atoms are relaxed, and the elastic constants are read from the stresses, in the ground state's own method and magnetic order. The moduli are Hill's means for a dense polycrystal at 0 K. They say how a perfect crystal gives at first, and nothing of when it yields or breaks. Our DFT code, VASP or ABINIT gives the forces and stresses, and our own scripts fit the constants to them. Outside our DFT code they also relax the atoms, and they correct VASP's stress for its cutoff."}, "notes": ["VASP strained the relaxed crystal, in optB86b-vdW."], "caution": "Some of these results are doubtful; see the notes after them.", "values": {"bulk_modulus_in_GPa": 351, "shear_modulus_in_GPa": 219, "Young's_modulus_in_GPa": 543}, "structure": {"cell": {"a": 5.719, "c": 5.652}, "sites": [["Mo", "2a", 0, 0, 0], ["Mo", "6c", 0.4891, 0.5109, 0.0062], ["N", "2b", "1/3", "2/3", 0.7348], ["N", "6c", 0.1666, 0.8334, 0.2616]], "relaxed_in": "optB86b-vdW", "starting_structure": "a measured one from the Crystallography Open Database"}, "notes_on_the_results": {"notes": ["Elastic constants in GPa (atoms relaxed under strains of about 2%, x along a and y in the plane of a and b): C₁₁ = 556, C₁₂ = 200, C₁₃ = 233, C₃₃ = 752, C₄₄ = 268.", "A polycrystal, by Hill's mean: bulk modulus 351 GPa, shear modulus 219 GPa, Young's modulus 543 GPa, Poisson's ratio 0.24.", "A strain moves atoms by up to 0.06 Å, so a constant may depend on the strain's size."]}, "run_times": {"this_calculation": ["The learned potential PET-OMat, finite-difference Hessian to precondition DFT's relaxation, 5 runs (16 atoms): 9 to 15 s each on 4 vCPUs (AMD EPYC), summing to 63 s.", "VASP, optB86b-vdW relaxation in a fixed cell for the elastic constants, 5 runs (16 atoms, 10×10×10 k-mesh): from 8.6 min (5 steps) to 44 min (7 steps) on 32 vCPUs (AMD EPYC), summing to 1.9 h.", "VASP, optB86b-vdW single point for the elastic constants (16 atoms, 10×10×10 k-mesh): 3.2 min on 32 vCPUs (AMD EPYC).", "Together these used 63 vCPU-hours."]}}